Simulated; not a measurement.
{"formula": "Mn2O(PO4)", "space_group": "C2/c", "property": "magnetic ground state among collinear orders", "method": {"name": "r²SCAN+U (U = 1.7 eV on Mn)", "program": "dft", "known_error": "On oxides and halides with a U in our tests, it told rightly whether a magnet has a net moment or is an antiferromagnet in 158 of 184, missed measured ordered moments by 0.3 μB on average, and gave an order to 10 of 11 that really have none. Its competing phases and elements may have used any of our builds. Put on one zero, their energies agreed within 0.13 meV per atom in nine of ten, but about one magnetic run in fifty ended in another state."}, "notes": ["The moments are spins alone, and a site's is that within a sphere whose radius is about 0.4 of its atom's shortest bond.", "A label such as Mn1 counts that element's sites, in the structure's order.", "In our tests on oxides, the gap in r²SCAN with a U missed measured ones by 0.5 eV on average, and was about as often too wide as too narrow."], "caution": "Some of these results are doubtful; see the notes after them.", "structure": {"cell": {"a": 13.101, "b": 6.63, "c": 9.741, "beta": 121.43}, "sites": [["Mn", "8f", 0.0407, 0.2468, 0.481], ["Mn", "8f", 0.1341, 0.1042, 0.8323], ["P", "8f", 0.1816, 0.4157, 0.3109], ["O", "8f", 0.0141, 0.0931, 0.8842], ["O", "8f", 0.0817, 0.4868, 0.1456], ["O", "8f", 0.1348, 0.2277, 0.3541], ["O", "8f", 0.2068, 0.1401, 0.6967], ["O", "8f", 0.2138, 0.4186, 0.9377]], "relaxed_in": "r²SCAN+U (U = 1.7 eV on Mn)", "starting_structure": "a calculated one from the Materials Project"}, "values": {"magnetic_order": "antiferromagnetic", "kind_of_order_is_decided_in_this_method": true, "net_moment_μB_per_formula_unit": 0.0, "site_moments_μB": {"Mn1": [4.13, -4.13], "Mn2": [3.5, -3.5], "O1": [0.11, -0.11], "O3": [0.05, -0.05]}, "list_of_orders": [{"order": "the ground state's order (spins opposed in none of the Mn2–Mn2 pairs at 3.01 Å, none of the Mn1–Mn2 pairs at 3.30 Å, all of the Mn1–Mn1 pairs at 3.60 Å and half of the Mn2–Mn2 pairs at 3.64 Å)", "energy_meV_per_magnetic_atom": -1.8}, {"order": "parallel spins", "energy_meV_per_magnetic_atom": 0}, {"order": "spins opposed in none of the Mn2–Mn2 pairs at 3.01 Å, none of the Mn1–Mn2 pairs at 3.30 Å, none of the Mn1–Mn1 pairs at 3.60 Å and all of the Mn2–Mn2 pairs at 3.64 Å", "energy_meV_per_magnetic_atom": 0.2}, {"order": "spins opposed in all of the Mn2–Mn2 pairs at 3.01 Å, all of the Mn1–Mn2 pairs at 3.30 Å, all of the Mn1–Mn1 pairs at 3.60 Å and all of the Mn2–Mn2 pairs at 3.64 Å", "energy_meV_per_magnetic_atom": 6.5}]}, "ground_state": {"method": "r²SCAN+U", "program": "dft", "energy_above_hull_meV_per_atom": 5}, "notes_on_the_results": {"notes": ["By their coarse meshes of k-points, the list's energies can be several meV off.", "Spins are parallel out to 3.56 Å, and opposed in all of the Mn1–Mn1 pairs at 3.60 Å and in half of the Mn2–Mn2 pairs at 3.64 Å. The spins form (110) layers 1.4 to 2.9 Å apart, three up and three down.", "This is the lowest state found from 55 collinear starts. The list's distances and energies, per Mn, are from rougher runs with fewer k-points, on the structure relaxed from parallel spins. With the full k-points, and relaxed only where that promised a gain, this state lies 1.8 meV per Mn below parallel spins. Relaxing this order promised next to no gain, so its structure is the one to which the parallel start relaxed. The list leaves out further states, from +0.5 up.", "The electrons with a U may settle in several states, and this is the lowest that a search found in this cell."]}}